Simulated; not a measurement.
{"formula": "Ni3RuGa4", "space_group": "P4/mmm", "property": "plasma frequency and Fermi velocity", "method": {"name": "r²SCAN", "program": "The DFT code and BoltzTraP2 26.3.1", "known_error": "In our tests on 28 metals, its plasma frequencies missed the measured ones by 13% in the median and were mostly too high, most of all in the magnets Fe and FeSn, at 1.7 and 2.6 times the measured."}, "notes": ["BoltzTraP2 interpolated the bands from 1224 irreducible k-points. The sums over the Fermi surface are at 300 K, without spin–orbit coupling. The plasma frequency is Drude's, unscreened. All electrons are taken to have one mean free path λ, which isn't calculated. Correlations that make electrons heavier are left out."], "structure": {"cell": {"a": 2.995, "c": 11.033}, "sites": [["Ni", "1a", 0, 0, 0], ["Ni", "2g", 0, 0, 0.2407], ["Ru", "1b", 0, 0, 0.5], ["Ga", "2h", 0.5, 0.5, 0.122], ["Ga", "2h", 0.5, 0.5, 0.3695]], "relaxed_in": "r²SCAN", "starting_structure": "a calculated one from the Alexandria database"}, "values": {"plasma_frequency_eV": 5.33, "rms_fermi_velocity_1e5_m_per_s": 6.12, "resistivity_times_mean_free_path_1e-16_ohm_m2": 11.2, "lowest_plasma_frequency_eV": 3.44, "highest_plasma_frequency_eV": 6.05, "resistivity_times_mean_free_path_along_best_axis_1e-16_ohm_m2": 8.53, "resistivity_times_mean_free_path_along_worst_axis_1e-16_ohm_m2": 29.9}, "ground_state": {"method": "r²SCAN", "program": "dft", "energy_above_hull_meV_per_atom": 44, "magnetic_order": "none"}, "notes_on_the_results": {"notes": ["The plasma frequency is 6.05 eV in the ab plane and 3.44 along c, with a root mean square of 5.33. On their own k-mesh, these sums have 0.36 states per eV and atom at the Fermi level.", "The resistivity times λ is 8.53 × 10⁻¹⁶ Ω m² in the ab plane and 29.9 along c, with a harmonic mean of 11.2."]}, "run_times": {"this_property": ["r²SCAN single point with band energies, 2 runs (8 atoms, 486 k-points): 10 s (bands at 84 k-points) and 16 s (bands at 198 k-points) on 4 vCPUs (AMD EPYC).", "r²SCAN single point with band energies, 5 runs (8 atoms, 486 k-points): from 10 s (bands at 320 k-points) to 21 s (bands at 1,224 k-points) on 16 vCPUs (AMD EPYC), summing to 69 s.", "BoltzTraP2, band interpolation and Boltzmann transport, 4 runs (8 atoms): from 8 s (6 bands, 84 irreducible k-points) to 16 s (7 bands, 1,224 irreducible k-points) on 4 vCPUs (Intel Xeon), summing to 42 s.", "Together these used 23 vCPU-minutes."]}}